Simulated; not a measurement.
{"material": "amorphous Ba₂Nd₂O₅ on 4H-SiC", "family": "amorphous insulators on GaN and silicon carbide", "design": {"channel": "4H-SiC", "host": "Nd", "guest": "Ba", "share": 0.5, "nitrogen": 0}, "what": "one cell of amorphous Ba₂Nd₂O₅", "formula": "Ba20Nd20O50", "method": "Quenched from the melt with the learned potential PET-MAD, which also gave the vibrations, and relaxed with its cell in r²SCAN (our DFT code). The gap with vibrations is from one snapshot, so its difference from the gap at rest is noisy. A gap is at Γ. It passes over one filled level for every 20 anions, and up to as many empty ones that are spread over fewer than ten atoms. The optical permittivity is from r²SCAN in VASP.", "check_against_measurements": {"summary": "Barriers for holes were compared with 18 photoemission values from three groups, mostly of simple oxides on GaN. A change of insulator within one group's values was 0.63 eV off, against 1.03 eV for predicting no change, but among the metal oxides alone it was hardly better than predicting no change. Barriers for electrons failed the same check (1.6 eV off, no better than no change), and oxynitrides, the interface's own dipole and the other properties are unchecked.", "properties": {"barrier for holes": {"bar": "missed, with an error in a change of 0.63 eV, where 0.5 was allowed and predicting no change gives 1.03", "least_change_taken_as_resolved": "0.65 eV"}}, "failed": {"barrier for electrons": "an error in a change of 1.63 eV, against a bar of 0.50 and 1.60 for predicting no change"}}, "known_limit": "Against 12 measured cases on GaN and SiC, ten of this method's conduction edges were within about 0.8 eV, as often high as low. MgO's was about 3 eV too low, and that of an oxide of Al and Ti 1.5 eV too high. So a change in the barrier for electrons between insulators was no better than predicting none. Where our DFT code holds a lanthanide's 4f shell in the core, it uses pslibrary's PAW files with an added f projector. That projector was set by agreement with VASP, so a repeat in VASP isn't wholly independent.", "caveats": ["The learned potential treated Nd as La. DFT has Nd with its 4f shell in the core, so the edges leave out any 4f levels.", "By our own rule, a cell is partly crystallised if its cations' strongest Bragg peak is over half a perfect crystal's. Glassy ones have 0.15 to 0.4 of it, and some lie between.", "The hybrid's gaps of these glasses can miss those of real films by about 2 eV either way. Silica's is 9.9 eV against a measured 8.9 (Afanas'ev and Stesmans, 2000), and MgO's barriers on GaN are 2.3 eV for holes and 0.1 for electrons, against a measured 1.2 and 2.8 (Supardan and colleagues, 2019)."], "quench_ps": 13.8, "partly_crystallised": false, "density_g_cm3": 5.35, "optical_permittivity_zz": 3.543, "gap_ev": {"r2scan": 2.766, "hse06": 3.627, "dielectric_dependent_pbe0": 4.609, "dielectric_dependent_pbe0_with_vibrations": 4.455}, "cations": {"Ba": {"anions_around": 5.15, "median_bond_angstrom": 2.693}, "Nd": {"anions_around": 5.65, "median_bond_angstrom": 2.374}}, "largest_force_left_ev_angstrom": 0.031, "structure_from_learned_potential": {"lattice_angstrom": [[12.736, 0.0, 0.0], [0.0, 12.736, 0.0], [0.0, 0.0, 12.736]], "sites_fractional": [["Ba", 0.2411, 0.1412, 0.4033], ["Nd", 0.8313, 0.5639, 0.172], ["Nd", 0.9134, 0.7741, 0.6345], ["Ba", 0.5582, 0.2136, 0.8937], ["Nd", 0.327, 0.1627, 0.1068], ["Ba", 0.5802, 0.1098, 0.1896], ["Nd", 0.7754, 0.4293, 0.9069], ["Nd", 0.085, 0.6641, 0.0629], ["O", 0.846, 0.3803, 0.1639], ["Ba", 0.4991, 0.8924, 0.4168], ["O", 0.7258, 0.3573, 0.7502], ["O", 0.0706, 0.0451, 0.3626], ["Ba", 0.093, 0.8763, 0.8486], ["Nd", 0.8335, 0.7129, 0.9094], ["O", 0.9751, 0.7136, 0.7942], ["O", 0.2007, 0.2769, 0.0219], ["O", 0.2678, 0.1019, 0.5899], ["Ba", 0.3185, 0.4003, 0.9275], ["O", 0.7653, 0.8322, 0.7621], ["Nd", 0.8331, 0.202, 0.0843], ["Ba", 0.8996, 0.2397, 0.7237], ["O", 0.7874, 0.1543, 0.2607], ["Ba", 0.5175, 0.2284, 0.4544], ["O", 0.2958, 0.8758, 0.836], ["O", 0.8338, 0.0578, 0.6452], ["Nd", 0.57, 0.403, 0.1111], ["Nd", 0.7555, 0.338, 0.3324], ["O", 0.7037, 0.5992, 0.8304], ["Ba", 0.337, 0.7549, 0.6854], ["Nd", 0.0452, 0.4674, 0.5039], ["O", 0.1337, 0.3134, 0.4577], ["Ba", 0.0654, 0.043, 0.5943], ["O", 0.5064, 0.8404, 0.6155], ["Ba", 0.0853, 0.9512, 0.1768], ["O", 0.7337, 0.5211, 0.3264], ["O", 0.2049, 0.0328, 0.0441], ["Nd", 0.0775, 0.1525, 0.9668], ["Nd", 0.0317, 0.3986, 0.0689], ["O", 0.7529, 0.8309, 0.5285], ["Nd", 0.6091, 0.7542, 0.1831], ["O", 0.1982, 0.7996, 0.1011], ["O", 0.0352, 0.0761, 0.8028], ["O", 0.6116, 0.0458, 0.4812], ["O", 0.5756, 0.322, 0.2759], ["O", 0.8923, 0.3676, 0.451], ["O", 0.9551, 0.4143, 0.6619], ["O", 0.5804, 0.0336, 0.789], ["O", 0.8929, 0.6186, 0.5356], ["O", 0.7044, 0.0571, 0.0119], ["O", 0.6474, 0.5793, 0.0941], ["Nd", 0.7508, 0.6812, 0.4172], ["Ba", 0.3665, 0.0682, 0.7491], ["O", 0.6638, 0.3521, 0.4944], ["Nd", 0.6293, 0.7165, 0.6771], ["O", 0.9234, 0.2993, 0.9291], ["O", 0.4493, 0.0397, 0.0159], ["O", 0.1454, 0.5174, 0.9712], ["Nd", 0.7861, 0.4504, 0.5851], ["Nd", 0.6727, 0.979, 0.6402], ["O", 0.5121, 0.4655, 0.937], ["O", 0.4796, 0.6469, 0.7616], ["Ba", 0.2677, 0.3357, 0.6184], ["O", 0.5663, 0.7121, 0.3536], ["O", 0.3959, 0.2748, 0.7805], ["O", 0.4309, 0.389, 0.5377], ["O", 0.3893, 0.1115, 0.2721], ["O", 0.6482, 0.5831, 0.5625], ["O", 0.8975, 0.5485, 0.9829], ["O", 0.9441, 0.044, 0.0298], ["O", 0.4468, 0.2818, 0.0553], ["Ba", 0.5302, 0.4344, 0.7072], ["Ba", 0.7772, 0.9983, 0.3899], ["O", 0.6878, 0.3084, 0.0143], ["O", 0.7069, 0.8108, 0.0079], ["O", 0.0196, 0.5495, 0.1823], ["Ba", 0.8465, 0.0044, 0.8523], ["Ba", 0.8227, 0.9112, 0.1271], ["Ba", 0.0552, 0.5311, 0.7866], ["Nd", 0.5886, 0.9369, 0.9451], ["Ba", 0.9958, 0.2256, 0.3313], ["O", 0.0146, 0.2276, 0.1359], ["O", 0.0646, 0.8642, 0.6482], ["O", 0.4851, 0.7877, 0.0332], ["O", 0.9598, 0.796, 0.024], ["Ba", 0.5319, 0.5061, 0.4114], ["O", 0.1675, 0.5143, 0.6252], ["O", 0.6335, 0.9266, 0.2507], ["Nd", 0.5531, 0.6346, 0.9349], ["Nd", 0.3285, 0.8838, 0.0146], ["O", 0.7901, 0.7368, 0.2449]]}, "structure_after_r2scan": {"lattice_angstrom": [[12.843, 0.67, -0.125], [0.67, 12.595, 0.156], [-0.125, 0.156, 12.378]], "sites_fractional": [["Ba", 0.243, 0.1164, 0.406], ["Nd", 0.8299, 0.552, 0.1783], ["Nd", 0.9162, 0.7625, 0.6301], ["Ba", 0.5829, 0.2243, 0.8776], ["Nd", 0.3308, 0.155, 0.094], ["Ba", 0.5904, 0.1328, 0.2038], ["Nd", 0.7841, 0.4265, 0.9036], ["Nd", 0.0792, 0.6551, 0.0822], ["O", 0.8595, 0.3677, 0.1848], ["Ba", 0.5058, 0.9284, 0.4026], ["O", 0.7178, 0.3555, 0.751], ["O", 0.0548, 0.0386, 0.3837], ["Ba", 0.0853, 0.851, 0.8527], ["Nd", 0.8315, 0.7049, 0.9068], ["O", 0.9744, 0.6974, 0.7969], ["O", 0.1952, 0.2685, 0.0051], ["O", 0.2961, 0.0189, 0.5762], ["Ba", 0.3157, 0.3951, 0.9229], ["O", 0.7723, 0.8219, 0.7485], ["Nd", 0.8418, 0.2009, 0.0932], ["Ba", 0.8971, 0.2275, 0.7081], ["O", 0.7904, 0.1588, 0.2682], ["Ba", 0.5156, 0.2534, 0.4596], ["O", 0.2805, 0.8837, 0.8283], ["O", 0.831, 0.0545, 0.637], ["Nd", 0.5635, 0.4081, 0.0988], ["Nd", 0.751, 0.339, 0.341], ["O", 0.7022, 0.5997, 0.8308], ["Ba", 0.3413, 0.8069, 0.6552], ["Nd", 0.0183, 0.4533, 0.5224], ["O", 0.1341, 0.2975, 0.4696], ["Ba", 0.0884, 0.023, 0.6042], ["O", 0.5292, 0.8708, 0.6126], ["Ba", 0.0821, 0.9535, 0.1842], ["O", 0.7414, 0.5213, 0.338], ["O", 0.2061, 0.0297, 0.0639], ["Nd", 0.0753, 0.1429, 0.9671], ["Nd", 0.0328, 0.3894, 0.0736], ["O", 0.7721, 0.8428, 0.5141], ["Nd", 0.6082, 0.7511, 0.1718], ["O", 0.1896, 0.7893, 0.0852], ["O", 0.0252, 0.0683, 0.8047], ["O", 0.6224, 0.0631, 0.4701], ["O", 0.5759, 0.3438, 0.277], ["O", 0.8813, 0.3394, 0.4785], ["O", 0.9359, 0.4178, 0.6815], ["O", 0.6014, 0.0319, 0.8], ["O", 0.8891, 0.6089, 0.5312], ["O", 0.7071, 0.0762, 0.0191], ["O", 0.6451, 0.5731, 0.0903], ["Nd", 0.7462, 0.69, 0.4168], ["Ba", 0.3905, 0.0649, 0.7561], ["O", 0.6535, 0.3622, 0.5007], ["Nd", 0.6323, 0.723, 0.6805], ["O", 0.9315, 0.2963, 0.936], ["O", 0.4161, 0.0356, 0.9797], ["O", 0.1454, 0.5127, 0.9927], ["Nd", 0.7705, 0.4518, 0.5917], ["Nd", 0.6736, 0.9774, 0.6351], ["O", 0.4848, 0.4852, 0.9388], ["O", 0.4829, 0.6716, 0.7509], ["Ba", 0.2779, 0.3479, 0.5992], ["O", 0.5679, 0.7354, 0.3489], ["O", 0.4078, 0.2768, 0.762], ["O", 0.4242, 0.4343, 0.5275], ["O", 0.3892, 0.1133, 0.2719], ["O", 0.6477, 0.5988, 0.5562], ["O", 0.8976, 0.5362, 0.9891], ["O", 0.9457, 0.0404, 0.0375], ["O", 0.4573, 0.2722, 0.0531], ["Ba", 0.5181, 0.4591, 0.7008], ["Ba", 0.8321, 0.0245, 0.4325], ["O", 0.6977, 0.3214, 0.0161], ["O", 0.7074, 0.8079, 0.0014], ["O", 0.014, 0.5349, 0.1966], ["Ba", 0.8383, 0.9985, 0.8603], ["Ba", 0.8185, 0.9028, 0.138], ["Ba", 0.0517, 0.5096, 0.8044], ["Nd", 0.5861, 0.9533, 0.9789], ["Ba", 0.001, 0.2352, 0.3363], ["O", 0.0275, 0.212, 0.1395], ["O", 0.0628, 0.8445, 0.6425], ["O", 0.483, 0.7907, 0.0252], ["O", 0.9492, 0.7841, 0.0221], ["Ba", 0.5316, 0.5326, 0.3981], ["O", 0.147, 0.4911, 0.6339], ["O", 0.6064, 0.9326, 0.1791], ["Nd", 0.5475, 0.6425, 0.9275], ["Nd", 0.3173, 0.8812, 0.005], ["O", 0.7839, 0.7287, 0.2393]]}, "run_times": ["r²SCAN and HSE06 on the channel's crystal in our DFT code (8 atoms): 8 s on 16 vCPUs (Intel Xeon).", "melt, quench and vibrations of the glass with PET-MAD, 6 runs (90 atoms): 1,084 to 1,585 s each on 4 vCPUs (AMD EPYC).", "r²SCAN relaxation of the glass in our DFT code, 6 runs (90 atoms): 203 to 936 s each on 16 vCPUs (AMD EPYC, Intel Xeon).", "levels of the glass in our DFT code, once with HSE06 and twice with dielectric-dependent PBE0, 6 runs (90 atoms): 260 to 542 s each on 16 vCPUs (AMD EPYC).", "melt and quench of the insulator on the channel with PET-MAD, 10 runs (261 atoms): 776 to 1,365 s each on 16 vCPUs (AMD EPYC, Intel Xeon).", "r²SCAN relaxation of the stack in our DFT code, 10 runs (357 atoms): 245 to 830 s each on 16 vCPUs (AMD EPYC, Intel Xeon)."]}